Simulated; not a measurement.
{"formula": "Ti2MnCo3", "space_group": "P6_3/mmc", "property": "magnetic ground state among collinear orders", "method": {"name": "r²SCAN", "program": "dft", "known_error": "On metals of V to Ni other than oxides and halides in our tests, it told rightly whether a magnet has a net moment or is an antiferromagnet in 82 of 96, made strong magnets' net moments 14% too large on average, and gave moments to 13 of 22 that have no magnetic order. Its competing phases and elements may have used any of our builds. Put on one zero, their energies agreed within 0.13 meV per atom in nine of ten, but about one magnetic run in fifty ended in another state."}, "notes": ["The moments are spins alone, and a site's is that within a sphere whose radius is about 0.4 of its atom's shortest bond.", "Moments that are too large can reverse the polarisation's sign, as they do in iron.", "r²SCAN puts the magnetic metals Cr, Fe and Co too low in energy beside many of their compounds, so one that has been made can seem unstable, most of all where that element is among its competing phases.", "In our tests r²SCAN made most magnetic metals' net moments too large, a few by over half. A weak moment can be several times too large, and even a large one may not be real."], "caution": "Some of these results are doubtful; see the notes after them.", "values": {"magnetic_order": "ferrimagnetic", "kind_of_order_is_decided_in_this_method": true, "net_moment_μB_per_formula_unit": 4.19, "magnetisation_T": 0.64, "site_moments_μB": {"Ti": -0.84, "Mn": 2.69, "Co": 1.37}, "spin_polarisation_at_fermi_level_percent": -48, "list_of_orders": [{"order": "parallel spins on Mn and Co with Ti opposed", "energy_meV_per_magnetic_atom": 0}, {"order": "spins opposed in 2/3 of the Co–Co pairs at 2.34 Å, none of the Co–Mn pairs at 2.38 Å and none of the Co–Co pairs at 4.07 Å", "energy_meV_per_magnetic_atom": 51}, {"order": "spins opposed in none of the Co–Co pairs at 2.34 Å, half of the Co–Mn pairs at 2.38 Å and none of the Co–Co pairs at 4.07 Å", "energy_meV_per_magnetic_atom": 96}]}, "structure": {"cell": {"a": 4.815, "c": 7.632}, "sites": [["Ti", "4f", "1/3", "2/3", 0.0554], ["Mn", "2a", 0, 0, 0], ["Co", "6h", 0.8286, 0.6572, 0.25]], "relaxed_in": "r²SCAN", "starting_structure": "a calculated one from the Alexandria database"}, "ground_state": {"method": "r²SCAN", "program": "dft", "energy_above_hull_meV_per_atom": 174}, "notes_on_the_results": {"notes": ["By their coarse meshes of k-points, the list's energies can be several meV off.", "The polarisation is averaged over about 0.1 eV, and is negative since it favours the minority spin.", "The crystal lies 174 meV per atom above another structure of this formula, one built by analogy with a form of Ti₂Co₃Ga, in space group P-3m1.", "This is the lowest state found from 17 collinear starts. The list's distances and energies, per Mn or Co atom, are from rougher runs with fewer k-points, on the structure relaxed from parallel spins. With the two compared states relaxed and with the full k-points, the best other state whose large spins aren't parallel lies 44 meV per Mn or Co atom higher. The list leaves out further states, from +96 up."]}}